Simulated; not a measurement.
{"formula": "HgCd2Se3", "space_group": "Cc", "property": "point defect", "of": {"defect": "Li on Cd's site", "site": ["Cd", "4a", 0.0005, 0.25, 0.5007]}, "method": {"name": "r²SCAN+rVV10 supercell at one k-point, searched from several starting structures in PBEsol, corrected for its size, and set against HSE06's band edges", "program": "VASP 6.6.1, with our DFT code for the band edges and the permittivity, and pydefect 0.10.1 for the correction", "known_error": "Twenty-four acceptors' levels were 0.26 eV from measured ones on average, and mostly too deep; formation energies were 0.5 eV off for Schottky and Frenkel pairs, nearly all in halides, and a like calculation of neutral oxygen vacancies was 0.8 eV off."}, "notes": ["Only the nearest neighbours are listed, so longer bonds may be left out.", "The remaining notes are on the crystal's structure and ground state.", "With spin–orbit coupling a gap in r²SCAN+rVV10 is usually too narrow, so it needn't be nearer the real one than the gap without."], "caution": "Some of these results are doubtful; see the notes after them.", "structure": {"cell": {"a": 7.488, "b": 12.97, "c": 7.495, "beta": 109.52}, "sites": [["Hg", "4a", 0, 0.0839, 0], ["Cd", "4a", 0.0005, 0.25, 0.5007], ["Cd", "4a", 0.4986, 0.083, 0.5007], ["Se", "4a", 0.3732, 0.4159, 0.1234], ["Se", "4a", 0.3744, 0.2486, 0.627], ["Se", "4a", 0.3773, 0.0836, 0.127]], "relaxed_in": "r²SCAN+rVV10", "starting_structure": "a calculated one from the Alexandria database"}, "values": {"host_band_gap_eV": 0.94, "stable_charges": [0, -1], "transition_levels": [{"charges": "0/-1", "above_valence_band_eV": 0.04, "below_conduction_band_eV": 0.9, "kind": "shallow acceptor"}], "formation_energy_with_fermi_level_at_valence_band_top_eV": {"+1": 1.05, "0": 0.88, "-1": 0.92}, "formation_energy_with_fermi_level_in_mid_gap_eV": 0.45, "growth_for_these_energies": {"favours_the_defect": "most", "chemical_potentials_from_elements_at_0_K_eV": {"Li": -2.13, "Cd": -1.45}, "in_equilibrium_with": ["the phases into which the crystal would decompose, in its place", "elemental Se", "solid HgSe from the Materials Project", "solid Li₂Se from the Materials Project"]}}, "ground_state": {"method": "r²SCAN+rVV10", "program": "our DFT code", "energy_above_hull_meV_per_atom": 12, "magnetic_order": "none"}, "notes_on_the_results": {"notes": ["Charges from +1 to −1 were calculated, in a supercell of 48 atoms whose images lie 11.4 Å apart. There, at one mean-value k-point, away from Γ, VASP relaxed nine defect structures with PBEsol, and then, with r²SCAN+rVV10, the best at each charge that the defect held. A relaxation stops, often at its first step in the second functional, once it is predicted to gain under 4 meV more in the first or 8 meV in the second, and that gain is counted. One that runs out of steps may have up to 50 meV left. The size correction (after Kumagai and Oba) uses a static permittivity of 12.6 to 13.7 by axis, from our DFT code's perturbation theory with r²SCAN. That functional gives this crystal a direct gap of only 0.48 eV, so the permittivity is a rough one, from a coarse k-mesh that avoids the points of high symmetry. Of two sites it is on the one that is lowest at a charge of −1, by 0.00 eV in PBEsol. Its other charges were started only there, and on another site its levels may differ.", "Aligned by the mean electrostatic potential, HSE06's valence-band top lies 0.25 eV below r²SCAN+rVV10's, and its conduction-band bottom 0.26 eV above r²SCAN+rVV10's, whose gap is 0.42 eV with the supercell's settings. These values leave out spin–orbit coupling, which narrows the ground state's gap by 0.10 eV. Unless it is said below, a deep level stays put while those edges move, so its depth changes by that edge's shift.", "The level (0/−1) is shallow: no deeper state of its hole was found by a search that began in PBEsol, and a hydrogen-like model with a calculated band mass of 0.46 free-electron masses binds it by roughly 0.037 eV. No positive state was found to be stable in the gap (though the crossing (+1/−1) lies only 0.07 eV inside the valence band).", "At a charge of −1, it has 4 Se at 2.53 Å, where Cd had 4 Se at 2.64 Å.", "At a charge of +1 it or the atoms near it can rearrange, but the best such structure that was found misses being stable by 0.17 eV where it comes nearest: it has 4 Se at 2.41 to 2.55 Å, where Cd had 4 Se at 2.64 Å, and lies 0.5 Å off the site, and 2 Se atoms have moved 0.9 to 1.0 Å off their sites.", "These energies put the crystal 12 meV per atom above its competing phases of other formulas, which is within the functional's error, so it is taken as level with them, which narrows the chemical potentials' range or fixes them.", "With the Fermi level less than 0.02 eV below the conduction-band bottom its energy is below zero, so it would form until it had pushed the Fermi level back.", "The remaining notes are on the crystal's structure and ground state.", "In r²SCAN+rVV10, a gap as narrow as this crystal's is often half the real one, or less."]}, "run_times": {"this_property": ["Our DFT code, r²SCAN single point, 2 runs (12 atoms): 16 s (3×3×3 k-mesh) and 46 s (5×5×5 k-mesh) on 4 vCPUs (AMD EPYC).", "Our DFT code, r²SCAN single point with band energies (12 atoms, 84 k-points, bands at 136 k-points): 34 s on 16 vCPUs (AMD EPYC).", "Our DFT code, r²SCAN single point with band energies, 2 runs (12 atoms): 28 s (63 k-points, bands at 4 k-points) and 34 s (84 k-points, bands at 5 k-points) on 4 vCPUs (AMD EPYC).", "Our DFT code, HSE06 single point (12 atoms, 60 k-points): 2.1 min on 32 vCPUs (AMD EPYC).", "Our DFT code, r²SCAN DFPT permittivity and Born charges with their ground state (12 atoms, 3×3×3 k-mesh): 4.6 min on 16 vCPUs (AMD EPYC).", "Our DFT code, r²SCAN DFPT Γ-point phonons with their ground state (12 atoms, 3×3×3 k-mesh): 34 min on 16 vCPUs (AMD EPYC).", "pydefect, finite-size charge corrections, 8 runs: 2 s each on 4 vCPUs, summing to 16 s.", "Its runs, timed or not, include those on the perfect crystal, and any on an element, but not those behind its hull of competing phases."]}}